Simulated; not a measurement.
{"material": "perovskite BaTiO₃ with 1 La for Ba and 1 Sc for Ti in 8 formula units, with its cations in a quasi-random order, stress-free", "wanted": "its permittivity, soft modes and gap, as a capacitor's dielectric", "series": ["perovskite ATiO₃ with 1 La for A and 1 Sc for Ti in 8 formula units, with its cations in a quasi-random order, stress-free: A changes", "perovskite BaTiO₃ with 1 La for Ba and 1 M for Ti in 8 formula units, with its cations in a quasi-random order, stress-free: M changes", "perovskite BaTiO₃ with 1 La for Ba in 8 formula units, made neutral, with its cations in a quasi-random order, stress-free: what makes it neutral changes", "perovskite BaTiO₃ with n times 1 La for Ba and 1 Sc for Ti, with its cations in a quasi-random order, stress-free: the share changes", "perovskite BaTiO₃ with 1 M for Ba and 1 Sc for Ti in 8 formula units, with its cations in a quasi-random order, stress-free: M changes"], "method": "Plane-wave PAW DFT in VASP 6.6.1 (a patched build, r10), at 0 K and without spin, in a neutral periodic cell, Ba₇LaTi₇ScO₂₄. It has a cutoff of 600 eV, mostly the GW potentials, a correction for Pulay stress, and 8 k-points, moved a quarter of a step off Γ. Its cations' order is the one in that cell whose pair correlations are nearest to a random alloy's. The learned potential PET-MAD searched for distortions from 34 shaken starts, and PBEsol relaxed its lowest 3 minima and went on from the lowest. Each functional relaxed the atoms and the lattice itself, and went on downhill wherever a vibration at Γ was unstable, alone or with a strain, whose stiffness was taken from the learned potential. So only distortions with this cell's period were tried. Force constants are by central differences: along all 117 directions in PBEsol, and along the soft and polar ones (13 in r²SCAN+rVV10 and 13 in the LDA) in the others, with PBEsol's between the rest. Optical permittivities and Born charges are by perturbation theory, which VASP doesn't have for meta-GGAs. So each permittivity that is labelled r²SCAN+rVV10 has that functional's structure and forces, but PBEsol's optical part and Born charges on that structure. For fields of 1 MV/cm, the atoms are relaxed at fixed strain under the field's forces on their zero-field Born charges, with the symmetry that the field leaves. Gaps are on a finer mesh through Γ. A hybrid's is for the r²SCAN+rVV10 structure, as PBEsol's gap there plus the hybrid's change from it on a coarse mesh. The dielectric-dependent hybrid is PBE0 with its share of exact exchange set to 1 over PBEsol's mean optical permittivity there.", "definitions": "Permittivities are relative and at fixed strain, for one domain with classical ions at 0 K, and have no part from moving walls, hopping defects or carriers. a, b and c are the conventional axes of the ideal perovskite structure, as this cell deforms them. Where it shears them, values along a, b and c are along the three perpendicular directions that lie nearest to them. A mean is a third of the trace. A numerical range is for every force constant being 0.1 eV/Å² stiffer or softer, and a permittivity is given as over a value where a direction that carries a dipole is too flat to resolve. The permittivity between two fields is the change in electric displacement over the change in field, each applied to the relaxed cell. An axis's soft mode is the lowest transverse vibration that gives at least a tenth of the ions' permittivity along it, or else the one that gives most. Where several give about a tenth, a slight change in the forces can change which that is. A negative frequency is an imaginary one. A polar distortion is one that allows a polarisation which the ions on their ideal sites wouldn't, and may be only a dopant's off-centring. Shifts are from the nearest ideal sites, less the anions' mean shift. Their polarisation has no part from the electrons, and includes that of the atoms that move around a dopant or vacancy, which isn't ferroelectricity. Space groups hold within 0.012 Å, and coordinations are Hoppe's effective ones. A cell's framework is the bonds of the cations on Ti's sites, up to 1.3 times each one's mean length. The cell counts as its phase while it keeps most of the ideal framework's bonds, gains few others, and keeps roughly its shape, so it may be tilted, distorted, or rebuilt around a dopant.", "known_errors": ["Against measurements, where the first method is judged by marks that were set beforehand. In these checks alone, a cell with any polar distortion counts as having a 1/ε of 0, since none of the measured crystals is ferroelectric.", "1/ε of titanates and KTaO₃ at room temperature, in r²SCAN+rVV10, PBEsol and the LDA: 5 values are off by a mean 46%, 61% and 32%, or with signs −43%, −61% and −12% (mark 20%). That misses. Scored again afterwards, with each polar cell's own permittivity: 5 values are off by a mean 36%, 42% and 32%, or with signs −33%, −41% and −12%.", "1/ε of rutile, titanates and BaZrO₃ under 50 K, in r²SCAN+rVV10, PBEsol and the LDA: 6 values are off by a mean 32%, 49% and 31%, or with signs −27%, −49% and −2.7% (mark 20%). That misses.", "1/ε between undoped oxides or their axes, in r²SCAN+rVV10, PBEsol and the LDA: 20 changes are off by 23%, 24% and 26% of their mean size (mark 50%); the sign is right in 20, 20 and 20 of 20 (mark 80%). That passes. Scored again afterwards, with each polar cell's own permittivity: 20 changes are off by 24%, 26% and 26% of their mean size; the sign is right in 20, 19 and 20 of 20.", "1/ε with doping or alloying, in rutile, perovskites and MgO, where Al in rutile has only a sign, in r²SCAN+rVV10, PBEsol and the LDA: 7 changes are off by 132%, 122% and 136% of their mean size (mark 50%); the sign is right in 8, 5 and 7 of 10 (mark 80%). That misses. Scored again afterwards, with each polar cell's own permittivity: 7 changes are off by 62%, 72% and 63% of their mean size; the sign is right in 8, 6 and 7 of 10.", "Whether a crystal, alloy or strained film is ferroelectric when cold, in r²SCAN+rVV10, PBEsol and the LDA: it's right in 17, 15 and 17 of 19 (mark 80%). That passes.", "SrTiO₃'s permittivity between ±1 MV/cm at room temperature, from a fit that is probably extrapolated, and which of two directions in rutile a field lowers more, in r²SCAN+rVV10, PBEsol and the LDA: 1 value is off by 39%, 54% and 17%, or with signs 39%, 54% and 17% (mark 30%); the sign is right in 1, 1 and 1 of 1 (mark 100%). That misses.", "Undoped oxides' soft modes at room temperature, in r²SCAN+rVV10, PBEsol and the LDA: 11 values are off by a mean 17%, 27% and 15%, or with signs −14%, −27% and −9% (mark 15%). That misses.", "Undoped oxides' lattice constants at room temperature, in r²SCAN+rVV10, PBEsol and the LDA: 12 values are off by a mean 0.2%, 0.3% and 1.2%, or with signs −0.2%, −0.3% and −1.2% (mark 0.5%). That passes.", "Undoped oxides' optical permittivity, which for the first method is PBEsol's on its structure, in r²SCAN+rVV10, PBEsol and the LDA: 7 values are off by a mean 15%, 16% and 15%, or with signs 15%, 16% and 15% (mark 10%). That misses.", "Undoped oxides' gaps, mostly optical ones, in HSE06, the dielectric-dependent hybrid, r²SCAN+rVV10, PBEsol and the LDA: 18 values are off by a mean 8%, 6%, 29%, 42% and 40%, or with signs −2.6%, 3.0%, −29%, −42% and −40% (mark 10%); 11 changes are off by 38%, 20%, 38%, 48% and 43% of their mean size (mark 50%); the sign is right in 10, 11, 10, 9 and 10 of 11 (mark 80%). That passes.", "A ferroelectric cell's permittivity is that of one frozen domain. So a dopant or strain that makes it more polar can lower it here, and yet raise it at room temperature, by bringing the Curie point nearer. No such permittivity has a check against measurements.", "A finer k-mesh moved a soft mode's force constant by up to 0.1 eV/Å² in rutile, anatase and SrTiO₃, which is about 3% of a permittivity of 100, and 30% of one of 1,000. Equivalent axes can differ by as much. Four cases were repeated whole on finer meshes, which moved their gaps by under 1%.", "In the first 63 repeats in Quantum ESPRESSO, with other potentials, PBEsol's 1/ε differed by a median 3%. Soft crystals differed more: KTaO₃'s permittivity was about 330 here and 2,500 there, and BaO's 109 and 75.", "A doped cell is one arrangement, and not an average over them. So the arrangement, and the cell's shape, can decide the sign of a change, and of a trend with the share.", "The learned potential slightly favours polar forms. Of the first 135 cells that were searched again from another seed, two ended lower, by 1 and 4 meV per formula unit. "], "doubts": ["Some of these results are doubtful; see the notes after them."], "static_permittivity_along_a_b_c": {"r²SCAN+rVV10": [53.1, 53.1, 53.1], "PBEsol": [59.0, 59.0, 59.0], "LDA": [76.2, 76.2, 76.2]}, "mean_static_permittivity": {"r²SCAN+rVV10": 53.1, "PBEsol": 59.0, "LDA": 76.2}, "principal_static_permittivities": {"r²SCAN+rVV10": [35.2, 62.1, 62.1], "PBEsol": [38.0, 69.5, 69.5], "LDA": [51.0, 88.8, 88.8]}, "optical_permittivity_along_a_b_c": {"PBEsol on the r²SCAN+rVV10 structure": [5.84, 5.84, 5.84], "PBEsol": [5.86, 5.86, 5.86], "LDA": [6.04, 6.04, 6.04]}, "along c (the most polarisable axis in PBEsol)": {"static_permittivity's_numerical_range": {"r²SCAN+rVV10": [51.8, 54.5], "PBEsol": [57.2, 61.0], "LDA": [73.6, 79.0]}, "permittivity_between_fields_of_±1_MV_per_cm": {"r²SCAN+rVV10": 57.2, "PBEsol": 65.2, "LDA": 226}, "polarisation_gained_in_each_field_uC_per_cm2": {"r²SCAN+rVV10": [5.85, 4.11], "PBEsol": [6.81, 4.56], "LDA": [34.41, 5.38]}, "energy_stored_in_each_field_J_per_cm3": {"r²SCAN+rVV10": [3.2, 1.97], "PBEsol": [3.8, 2.19], "LDA": [12.02, 2.53]}}, "soft_mode_along_a_b_c_per_cm": {"r²SCAN+rVV10": [77, 77, 77], "PBEsol": [68, 68, 68], "LDA": [75, 75, 75]}, "its_share_of_the_ions'_permittivity": {"r²SCAN+rVV10": [0.12, 0.12, 0.12], "PBEsol": [0.15, 0.15, 0.15], "LDA": [0.14, 0.14, 0.14]}, "the_cell's_lowest_and_highest_optical_vibration_per_cm": {"PBEsol": [68, 775]}, "gap_eV": {"r²SCAN+rVV10": 2.74, "PBEsol": 2.35, "LDA": 2.18, "HSE06": 3.87, "dielectric-dependent hybrid": 3.9}, "dielectric-dependent_hybrid's_share_of_exact_exchange": 0.171, "space_group": {"r²SCAN+rVV10": "R3m, whose arrangement is itself polar", "PBEsol": "R3m, whose arrangement is itself polar", "LDA": "R3m, whose arrangement is itself polar"}, "a_b_c_A": {"r²SCAN+rVV10": [4.008, 4.008, 4.008], "PBEsol": [3.994, 3.994, 3.994], "LDA": [3.954, 3.954, 3.954]}, "angles_deg": {"r²SCAN+rVV10": [89.8, 90.2, 90.2], "PBEsol": [89.8, 90.2, 90.2], "LDA": [89.9, 90.1, 90.1]}, "volume_per_formula_unit_A3": {"r²SCAN+rVV10": 64.36, "PBEsol": 63.71, "LDA": 61.82}, "mean_polar_shift_of_Ti_along_a_b_c_A": {"r²SCAN+rVV10": [0.094, -0.094, -0.094], "PBEsol": [0.094, -0.094, -0.094], "LDA": [0.075, -0.075, -0.075]}, "polarisation_of_the_ions'_shifts_by_formal_charges_uC_per_cm2": {"r²SCAN+rVV10": 20.7, "PBEsol": 21.4, "LDA": 17.5}, "mean_angle_at_the_anions_that_join_octahedra_deg": {"r²SCAN+rVV10": 172.5, "PBEsol": 172.3, "LDA": 173.6}, "what_explains_them_in_r²SCAN+rVV10": {"by_element": {"Ba": {"mean_bond_A": 2.841, "shortest_bond_A": 2.762, "coordination": 11.9, "largest_shift_A": 0.09, "mean_PBEsol_born_charge_along_a_b_c_e": [2.8, 2.8, 2.8]}, "La": {"mean_bond_A": 2.716, "shortest_bond_A": 2.567, "coordination": 11.0, "largest_shift_A": 0.2, "mean_PBEsol_born_charge_along_a_b_c_e": [4.3, 4.3, 4.3]}, "Ti": {"mean_bond_A": 1.95, "shortest_bond_A": 1.872, "coordination": 5.3, "largest_shift_A": 0.19, "mean_PBEsol_born_charge_along_a_b_c_e": [6.11, 6.11, 6.11]}, "Sc": {"mean_bond_A": 2.094, "shortest_bond_A": 2.08, "coordination": 6.0, "largest_shift_A": 0.07, "mean_PBEsol_born_charge_along_a_b_c_e": [5.0, 5.0, 5.0]}, "O": {"largest_shift_A": 0.13, "mean_PBEsol_born_charge_along_a_b_c_e": [-2.99, -2.99, -2.99]}}, "framework's_bonds": {"ideal": 48, "lost": 0, "new": 0}, "valence_edge": {"over_the_mean_potential_at_the_oxygen_cores_eV": 122.06, "elements'_shares": {"O": 0.99}}, "conduction_edge": {"over_the_mean_potential_at_the_oxygen_cores_eV": 124.8, "elements'_shares": {"Ti": 0.88, "O": 0.1}}}, "changes": {"from": "perovskite BaTiO₃, stress-free", "1000 over the mean static permittivity": {"r²SCAN+rVV10": -1.7, "PBEsol": -1.0, "LDA": 1.9, "methods_agree_on_the_sign": "no"}, "the permittivity between fields of ±1 MV/cm along the most polarisable axis": {"r²SCAN+rVV10": 3.8, "PBEsol": -1.2, "LDA": -33.0, "methods_agree_on_the_sign": "no"}, "the gap, in eV": {"r²SCAN+rVV10": -0.01, "PBEsol": 0.03, "LDA": 0.05, "HSE06": 0.0, "dielectric-dependent hybrid": 0.02, "methods_agree_on_the_sign": "too close to tell"}}, "r²SCAN+rVV10_structure": {"cell_A": [[8.015, -0.013, -0.013], [-0.013, 8.015, 0.013], [-0.013, 0.013, 8.015]], "fractional_positions": {"Ba": "0.0028 0.9972 0.9971; 0.0030 0.4974 0.9974; 0.0028 0.4971 0.4972; 0.5026 0.9970 0.9974; 0.5029 0.9972 0.4972; 0.5029 0.4971 0.9971; 0.5026 0.4974 0.4970", "La": "0.0109 0.9891 0.4891", "Ti": "0.2596 0.2501 0.2404; 0.2577 0.2403 0.7403; 0.2596 0.7404 0.7501; 0.7597 0.2403 0.2423; 0.7601 0.2399 0.7399; 0.7499 0.7404 0.2404; 0.7597 0.7423 0.7403", "Sc": "0.2511 0.7489 0.2489", "O": "0.2469 0.2487 0.0045; 0.9926 0.2456 0.2599; 0.2366 0.0109 0.2634; 0.2401 0.2456 0.5074; 0.9933 0.2496 0.7496; 0.2401 0.0074 0.7456; 0.2460 0.7540 0.9894; 0.9891 0.7634 0.2634; 0.2460 0.4894 0.2540; 0.2366 0.7634 0.5109; 0.9926 0.7599 0.7456; 0.2469 0.5045 0.7487; 0.7490 0.2510 0.0069; 0.4955 0.2487 0.2531; 0.7544 0.0074 0.2599; 0.7504 0.2496 0.5067; 0.4931 0.2510 0.7510; 0.7504 0.0067 0.7496; 0.7513 0.7531 0.0045; 0.5106 0.7540 0.2540; 0.7513 0.5045 0.2531; 0.7544 0.7599 0.5074; 0.4955 0.7531 0.7487; 0.7490 0.5069 0.7510"}}, "notes_on_the_results": {"doubts": ["In the LDA a field of 1 MV/cm seems to switch the cell to another polarisation or form, which may even lie slightly lower, so the permittivity between the fields includes that jump, and may not be reversible.", "In r²SCAN+rVV10, PBEsol and the LDA the cell is polar, so its permittivity may be a frozen ferroelectric's, and far from that at room temperature."]}, "run_times": ["a search with the learned potential PET-MAD, 3 runs (20 to 40 atoms): 70 to 338 s each on 16 vCPUs (AMD EPYC).", "PBEsol relaxation in VASP, 4 runs (40 atoms): 290 to 1,164 s each on 32 vCPUs (AMD EPYC, Intel Xeon).", "PBEsol forces on displaced atoms in VASP, 3 runs (40 atoms): 1,939 to 2,775 s each on 32 vCPUs (AMD EPYC).", "r²SCAN+rVV10 relaxation in VASP, 2 runs (40 atoms): 941 to 1,376 s each on 32 vCPUs (AMD EPYC, Intel Xeon).", "PBEsol permittivity and Born charges by perturbation theory in VASP, 2 runs (40 atoms): 2,310 to 3,142 s each on 32 vCPUs (AMD EPYC).", "r²SCAN+rVV10 forces on displaced atoms in VASP, 2 runs (40 atoms): 997 to 1,556 s each on 32 vCPUs (AMD EPYC).", "r²SCAN+rVV10 relaxation under constant forces in VASP, 2 runs (40 atoms): 1,596 to 1,842 s each on 32 vCPUs (AMD EPYC, Intel Xeon).", "r²SCAN+rVV10 levels on a fine mesh in VASP (40 atoms): 737 s on 32 vCPUs (AMD EPYC).", "PBEsol relaxation under constant forces in VASP, 2 runs (40 atoms): 406 to 420 s each on 32 vCPUs (AMD EPYC).", "PBEsol levels on a fine mesh in VASP, 2 runs (40 atoms): 517 to 738 s each on 32 vCPUs (AMD EPYC).", "LDA relaxation in VASP (40 atoms): 713 s on 32 vCPUs (AMD EPYC).", "LDA forces on displaced atoms in VASP (40 atoms): 1,617 s on 32 vCPUs (AMD EPYC).", "LDA permittivity and Born charges by perturbation theory in VASP (40 atoms): 4,636 s on 32 vCPUs (Intel Xeon).", "LDA relaxation under constant forces in VASP, 2 runs (40 atoms): 550 to 809 s each on 32 vCPUs (AMD EPYC, Intel Xeon).", "LDA levels on a fine mesh in VASP (40 atoms): 425 s on 32 vCPUs (Intel Xeon).", "HSE06 single point in VASP, 3 runs (20 to 40 atoms): 379 to 823 s each on 32 vCPUs (AMD EPYC).", "dielectric-dependent hybrid single point in VASP (40 atoms): 1,145 s on 32 vCPUs (AMD EPYC).", "PBEsol relaxation in VASP, 6 runs (20 atoms): 166 to 726 s each on 16 vCPUs (AMD EPYC, Intel Xeon).", "PBEsol forces on displaced atoms in VASP, 4 runs (20 atoms): 767 to 1,097 s each on 16 vCPUs (AMD EPYC).", "r²SCAN+rVV10 relaxation in VASP, 2 runs (20 atoms): 628 to 643 s each on 16 vCPUs (AMD EPYC, Intel Xeon).", "PBEsol permittivity and Born charges by perturbation theory in VASP, 2 runs (20 atoms): 1,120 to 2,696 s each on 16 vCPUs (AMD EPYC, Intel Xeon).", "r²SCAN+rVV10 forces on displaced atoms in VASP, 4 runs (20 atoms): 716 to 1,093 s each on 16 vCPUs (AMD EPYC, Intel Xeon).", "LDA relaxation in VASP, 2 runs (20 atoms): 174 to 294 s each on 16 vCPUs (AMD EPYC, Intel Xeon).", "LDA forces on displaced atoms in VASP, 2 runs (20 atoms): 513 to 547 s each on 16 vCPUs (AMD EPYC).", "PBEsol levels on a fine mesh in VASP, 2 runs (20 atoms): 169 to 291 s each on 16 vCPUs (AMD EPYC)."]}